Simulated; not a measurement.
{"formula": "Cu3MnV4O14", "space_group": "P1", "property": "band gap", "method": {"name": "HSE06, without phonons or spin–orbit coupling", "program": "dft", "known_error": "In our tests on 44 magnetic insulators of 3d metals, HSE06 missed the measured gap, mostly an edge of absorption, by 0.7 eV on average, and was usually too wide."}, "notes": ["Whether the gap is direct is judged in the zone of the magnetic cell, which is twice as large as the crystal's primitive cell and folds its bands.", "The remaining notes are on the crystal's structure and ground state.", "r²SCAN binds monovalent Cu in oxides too weakly against divalent Cu and the metal, by about 0.1 eV for each Cu atom in our test against measurement. So it makes Cu₂O unstable against CuO and Cu, though the real one is stable.", "r²SCAN+U can choose the wrong magnetic order, or give one to a crystal that really has none."], "values": {"band_gap_eV": 2.1, "gap_type": "direct", "least_direct_gap_eV": 2.1, "sizes_of_the_largest_moments_within_atomic_spheres_μB": {"Mn": 4.03, "Cu": 0.76}}, "structure": {"cell": {"a": 5.544, "b": 5.642, "c": 10.129, "alpha": 104.22, "beta": 103.7, "gamma": 92.72}, "sites": [["Cu", "1a", 0, 0, 0], ["Cu", "1a", 0.1458, 0.8512, 0.501], ["Cu", "1a", 0.6179, 0.6046, 0.5278], ["Mn", "1a", 0.7828, 0.4944, 0.0346], ["V", "1a", 0.3744, 0.7739, 0.2268], ["V", "1a", 0.3721, 0.6776, 0.7982], ["V", "1a", 0.8444, 0.2277, 0.3044], ["V", "1a", 0.935, 0.2267, 0.7249], ["O", "1a", 0.0455, 0.0724, 0.3894], ["O", "1a", 0.0827, 0.7725, 0.119], ["O", "1a", 0.1898, 0.8597, 0.8737], ["O", "1a", 0.2475, 0.3652, 0.7674], ["O", "1a", 0.3692, 0.7138, 0.3866], ["O", "1a", 0.3846, 0.7333, 0.6373], ["O", "1a", 0.5408, 0.0651, 0.2584], ["O", "1a", 0.5176, 0.5602, 0.1421], ["O", "1a", 0.6578, 0.7199, 0.91], ["O", "1a", 0.7468, 0.4021, 0.6485], ["O", "1a", 0.8413, 0.512, 0.4093], ["O", "1a", 0.8639, 0.2148, 0.8825], ["O", "1a", 0.9217, 0.2479, 0.1506], ["O", "1a", 0.9127, 0.9439, 0.6124]], "relaxed_in": "r²SCAN+U (U = 1.7 eV on Mn and 1 eV on V)", "starting_structure": "a guess, made by putting other elements into another crystal's structure, and relaxing or resizing it with learned potentials"}, "ground_state": {"method": "r²SCAN+U", "program": "dft", "energy_above_hull_meV_per_atom": 5, "band_gap_eV": 0.65, "magnetic_order": "antiferromagnetic"}, "run_times": {"this_property": ["HSE06 single point with band energies (44 atoms, 18 k-points, bands at 7 k-points, spin-polarised): 2.4 min on 32 vCPUs (AMD EPYC)."]}}